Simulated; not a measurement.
{"formula": "Mo3Sn", "space_group": "Pm-3n", "property": "electric field gradients and quadrupole couplings", "method": {"name": "r²SCAN", "program": "dft", "known_error": "In our tests on 74 crystals, 83 quadrupole couplings of various elements lay typically 10% from the measured ones, and within 25% four times in five, though small ones can be far off."}, "notes": ["The gradients are for atoms at rest. Vzz is the tensor's principal value of largest size. A coupling is the size of eQVzz/h, for the isotope's tabulated quadrupole moment Q (Stone, IAEA, INDC(NDS)-0833, 2021).", "Spin–orbit coupling is left out, which can move the gradients at and beside Sn. In our tests it moved some heavy elements' by next to nothing, and Bi's in Bi₂Se₃ by over half.", "The remaining notes are on the crystal's structure and ground state.", "r²SCAN puts grey tin, the reference for Sn, about 0.1 eV per atom too far below white tin, the metal (against the real difference in Mehl et al., arXiv:2010.07168). So a metal's formation energy can be about 0.1 eV too high for each Sn atom, as our fit to measured intermetallics also finds, with a wide scatter. That changes its energy above the hull only where elemental Sn is a competing phase."], "values": {"sites": {"Mo": {"Vzz_1e21_V_per_m2": 1.22, "asymmetry": 0.0, "Vzz_axis": "along ⟨100⟩ (towards a neighbouring Mo)", "isotope": "95Mo", "quadrupole_coupling_size_MHz": 0.65, "highest_NQR_line_MHz": 0.195}, "Sn": {"Vzz_1e21_V_per_m2": 0.0}}}, "structure": {"cell": {"a": 5.093}, "sites": [["Mo", "6c", 0.25, 0, 0.5], ["Sn", "2a", 0, 0, 0]], "relaxed_in": "r²SCAN", "starting_structure": "a calculated one from the Materials Project"}, "ground_state": {"method": "r²SCAN", "program": "dft", "energy_above_hull_meV_per_atom": 55, "magnetic_order": "none"}, "notes_on_the_results": {"notes": ["By Löwdin's projections, Mo's d orbitals hold 5.38 electrons, and dxy + dx²−y² − (dxz + dyz)/2 − dz² is +0.02, with z along the axis of Vzz. These counts move charge from anions to cations, so they compare only between sites with like neighbours, and to about 0.03 electron. A positive imbalance makes Vzz more positive, but uneven p orbitals, which aren't counted, often outweigh it."]}, "run_times": {"this_property": ["r²SCAN single point with electric field gradients, 2 runs (8 atoms): 23 s (1,458 k-points) and 30 s (3,456 k-points) on 4 vCPUs (Intel Xeon).", "r²SCAN single point (8 atoms, 686 k-points): 11 s on 4 vCPUs (Intel Xeon).", "Together these used 4.3 vCPU-minutes."]}}